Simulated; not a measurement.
{"formula": "Rb4Fe2S5", "space_group": "P-1", "property": "altermagnetism and spin splitting", "method": {"name": "r²SCAN+rVV10", "program": "dft", "known_error": "Its classing of a given order agreed with a second analysis for all 137 antiferromagnets in our tests, so it is as sure as the calculated order and structure."}, "notes": ["The remaining notes are on the crystal's structure and ground state.", "Without a U, the gap in r²SCAN+rVV10 of a compound with moments on an open d shell can be several times too narrow.", "r²SCAN+rVV10 can choose the wrong magnetic order, or give one to a crystal that really has none."], "structure": {"cell": {"a": 7.27, "b": 8.558, "c": 10.34, "alpha": 77.73, "beta": 85.51, "gamma": 81}, "sites": [["Rb", "2i", 0.0492, 0.1101, 0.2538], ["Rb", "2i", 0.2188, 0.575, 0.3713], ["Rb", "2i", 0.4033, 0.7902, 0.9898], ["Rb", "2i", 0.4161, 0.8342, 0.5838], ["Fe", "2i", 0.0915, 0.4188, 0.9043], ["Fe", "2i", 0.2689, 0.2341, 0.7174], ["S", "2i", 0.0861, 0.1614, 0.9025], ["S", "2i", 0.1476, 0.1975, 0.5368], ["S", "2i", 0.2034, 0.4485, 0.0932], ["S", "2i", 0.2694, 0.5023, 0.7226], ["S", "2i", 0.4491, 0.909, 0.259]], "relaxed_in": "r²SCAN+rVV10", "starting_structure": "a calculated one from the Materials Project"}, "values": {"is_altermagnet": false, "largest_spin_moment_within_a_sphere_μB": 3.44}, "ground_state": {"method": "r²SCAN+rVV10", "program": "dft", "energy_above_hull_meV_per_atom": 0, "magnetic_order": "antiferromagnetic"}, "notes_on_the_results": {"notes": ["In the calculated order, spins are opposed in all of the Fe1–Fe1 pairs at 2.79 Å and in all of the Fe1–Fe2 pairs at 2.86 Å. An element's sites are numbered as they come in the structure. The real crystal's pattern can be another.", "It isn't an altermagnet, since an inversion takes one spin's atoms to the other's, which makes the two spins' bands the same at every k-point. None of the orders that were searched is one."]}}